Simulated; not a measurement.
{"formula": "Nd4N2Se3", "space_group": "C2/c", "property": "infrared spectrum", "method": {"name": "r²SCAN, from the harmonic vibrations at Γ and the Born charges", "program": "our DFT code", "known_error": "In our tests of r²SCAN on 200 measured infrared and Raman lines of 41 crystals, half of the frequencies were within 1.6% and nine in ten within 7%, soft ones worst, but no intensity was compared with a measurement; none of those tests used our PAW files with 4f in the core."}, "notes": ["By symmetry, the optical modes are 13Ag + 14Bg, seen in Raman spectra alone; and 12Au + 12Bu, seen in infrared spectra alone.", "Only a few kinds of bond are examined in naming a mode's motion, so it may also stretch others.", "The lines are at their harmonic, transverse frequencies. Stability away from Γ wasn't calculated. Intensities are areas, averaged over directions and for a mole of the formula as it's written. A relative one has the largest as 100, and is null where symmetry forbids the line. Brackets give the direction of the field that is absorbed. Only the main shares of the kinetic energy are given.", "The remaining notes are on the crystal's structure and ground state.", "Nd is calculated as trivalent, with its 4f electrons held in the core, so their moment and levels are left out. Its PAW file is pslibrary's, regenerated with an added f projector that was set by agreement with VASP.", "The gap in r²SCAN is typically 20 to 30% too narrow, by our tests."], "caution": "Some of these results are doubtful; see the notes after them.", "values": {"infrared_active_lines": 24, "strongest_line_cm-1": 397, "its_intensity_km_per_mol": 2187, "total_intensity_km_per_mol": 8551, "highest_polar_longitudinal_frequency_cm-1": 561, "lines": [{"frequency_cm-1": 68, "symmetry": "Ag", "relative_intensity": null, "raman_active": true, "kinetic_energy": "Nd 76%, Se 23%"}, {"frequency_cm-1": 71, "symmetry": "Bu (⊥ b)", "relative_intensity": 10, "raman_active": false, "kinetic_energy": "Se 65%, Nd 34%"}, {"frequency_cm-1": 72, "symmetry": "Bg", "relative_intensity": null, "raman_active": true, "kinetic_energy": "Nd 90%"}, {"frequency_cm-1": 75, "symmetry": "Au (∥ b)", "relative_intensity": 0, "raman_active": false, "kinetic_energy": "Nd 95%"}, {"frequency_cm-1": 75, "symmetry": "Ag", "relative_intensity": null, "raman_active": true, "kinetic_energy": "Se 74%, Nd 26%"}, {"frequency_cm-1": 79, "symmetry": "Au (∥ b)", "relative_intensity": 0, "raman_active": false, "kinetic_energy": "Se 53%, Nd 46%"}, {"frequency_cm-1": 85, "symmetry": "Bu (⊥ b)", "relative_intensity": 2, "raman_active": false, "kinetic_energy": "Nd 77%, Se 21%"}, {"frequency_cm-1": 85, "symmetry": "Ag", "relative_intensity": null, "raman_active": true, "kinetic_energy": "Nd 76%, Se 24%"}, {"frequency_cm-1": 87, "symmetry": "Bg", "relative_intensity": null, "raman_active": true, "kinetic_energy": "Se 76%, Nd 24%"}, {"frequency_cm-1": 92, "symmetry": "Bg", "relative_intensity": null, "raman_active": true, "kinetic_energy": "Nd 67%, Se 33%"}, {"frequency_cm-1": 94, "symmetry": "Au (∥ b)", "relative_intensity": 0, "raman_active": false, "kinetic_energy": "Nd 75%, Se 22%"}, {"frequency_cm-1": 96, "symmetry": "Au (∥ b)", "relative_intensity": 0, "raman_active": false, "kinetic_energy": "Se 53%, Nd 45%"}, {"frequency_cm-1": 97, "symmetry": "Bu (⊥ b)", "relative_intensity": 0, "raman_active": false, "kinetic_energy": "Nd 84%"}, {"frequency_cm-1": 97, "symmetry": "Ag", "relative_intensity": null, "raman_active": true, "kinetic_energy": "Nd 86%"}, {"frequency_cm-1": 98, "symmetry": "Bg", "relative_intensity": null, "raman_active": true, "kinetic_energy": "Nd 78%, Se 21%"}, {"frequency_cm-1": 112, "symmetry": "Bg", "relative_intensity": null, "raman_active": true, "kinetic_energy": "Nd 91%"}, {"frequency_cm-1": 119, "symmetry": "Bu (⊥ b)", "relative_intensity": 3, "raman_active": false, "kinetic_energy": "Se 59%, Nd 41%"}, {"frequency_cm-1": 126, "symmetry": "Bu (⊥ b)", "relative_intensity": 4, "raman_active": false, "kinetic_energy": "Se 76%, Nd 23%"}, {"frequency_cm-1": 128, "symmetry": "Au (∥ b)", "relative_intensity": 0, "raman_active": false, "kinetic_energy": "Se 69%, Nd 30%"}, {"frequency_cm-1": 129, "symmetry": "Ag", "relative_intensity": null, "raman_active": true, "kinetic_energy": "Nd 68%, Se 31%"}, {"frequency_cm-1": 131, "symmetry": "Au (∥ b)", "relative_intensity": 15, "raman_active": false, "kinetic_energy": "Se 63%, Nd 36%"}, {"frequency_cm-1": 134, "symmetry": "Bg", "relative_intensity": null, "raman_active": true, "kinetic_energy": "Se 93%"}, {"frequency_cm-1": 134, "symmetry": "Ag", "relative_intensity": null, "raman_active": true, "kinetic_energy": "Se 69%, Nd 31%"}, {"frequency_cm-1": 134, "symmetry": "Bu (⊥ b)", "relative_intensity": 3, "raman_active": false, "kinetic_energy": "Nd 63%, Se 36%"}, {"frequency_cm-1": 138, "symmetry": "Ag", "relative_intensity": null, "raman_active": true, "kinetic_energy": "Se 52%, Nd 48%"}, {"frequency_cm-1": 139, "symmetry": "Bg", "relative_intensity": null, "raman_active": true, "kinetic_energy": "Se 74%, Nd 26%"}, {"frequency_cm-1": 145, "symmetry": "Bu (⊥ b)", "relative_intensity": 12, "raman_active": false, "kinetic_energy": "Se 66%, Nd 34%"}, {"frequency_cm-1": 150, "symmetry": "Bg", "relative_intensity": null, "raman_active": true, "kinetic_energy": "Se 77%, Nd 23%"}, {"frequency_cm-1": 150, "symmetry": "Au (∥ b)", "relative_intensity": 5, "raman_active": false, "kinetic_energy": "Se 91%"}, {"frequency_cm-1": 153, "symmetry": "Bg", "relative_intensity": null, "raman_active": true, "kinetic_energy": "Nd 61%, Se 38%"}, {"frequency_cm-1": 154, "symmetry": "Bu (⊥ b)", "relative_intensity": 9, "raman_active": false, "kinetic_energy": "Nd 52%, Se 48%"}, {"frequency_cm-1": 155, "symmetry": "Ag", "relative_intensity": null, "raman_active": true, "kinetic_energy": "Se 57%, Nd 42%"}, {"frequency_cm-1": 160, "symmetry": "Ag", "relative_intensity": null, "raman_active": true, "kinetic_energy": "Nd 51%, Se 49%"}, {"frequency_cm-1": 162, "symmetry": "Au (∥ b)", "relative_intensity": 1, "raman_active": false, "kinetic_energy": "Nd 87%"}, {"frequency_cm-1": 179, "symmetry": "Bg", "relative_intensity": null, "raman_active": true, "kinetic_energy": "Se 60%, Nd 40%"}, {"frequency_cm-1": 187, "symmetry": "Bu (⊥ b)", "relative_intensity": 5, "raman_active": false, "kinetic_energy": "Se 55%, Nd 44%"}, {"frequency_cm-1": 188, "symmetry": "Ag", "relative_intensity": null, "raman_active": true, "kinetic_energy": "Nd 91%"}, {"frequency_cm-1": 194, "symmetry": "Au (∥ b)", "relative_intensity": 0, "raman_active": false, "kinetic_energy": "Nd 98%"}, {"frequency_cm-1": 202, "symmetry": "Bg", "relative_intensity": null, "raman_active": true, "kinetic_energy": "Nd 90%"}, {"frequency_cm-1": 385, "symmetry": "Ag", "relative_intensity": null, "raman_active": true, "kinetic_energy": "N 97%", "motion": "stretches Nd–N"}, {"frequency_cm-1": 391, "symmetry": "Bg", "relative_intensity": null, "raman_active": true, "kinetic_energy": "N 98%", "motion": "stretches Nd–N"}, {"frequency_cm-1": 397, "symmetry": "Au (∥ b)", "relative_intensity": 100, "raman_active": false, "kinetic_energy": "N 96%", "motion": "stretches Nd–N"}, {"frequency_cm-1": 400, "symmetry": "Bu (⊥ b)", "relative_intensity": 76, "raman_active": false, "kinetic_energy": "N 96%", "motion": "stretches Nd–N"}, {"frequency_cm-1": 401, "symmetry": "Ag", "relative_intensity": null, "raman_active": true, "kinetic_energy": "N 98%", "motion": "stretches Nd–N"}, {"frequency_cm-1": 474, "symmetry": "Bg", "relative_intensity": null, "raman_active": true, "kinetic_energy": "N 97%", "motion": "stretches Nd–N"}, {"frequency_cm-1": 475, "symmetry": "Bu (⊥ b)", "relative_intensity": 28, "raman_active": false, "kinetic_energy": "N 96%", "motion": "stretches Nd–N"}, {"frequency_cm-1": 479, "symmetry": "Au (∥ b)", "relative_intensity": 4, "raman_active": false, "kinetic_energy": "N 97%", "motion": "stretches Nd–N"}, {"frequency_cm-1": 487, "symmetry": "Au (∥ b)", "relative_intensity": 26, "raman_active": false, "kinetic_energy": "N 96%", "motion": "stretches Nd–N"}, {"frequency_cm-1": 495, "symmetry": "Bu (⊥ b)", "relative_intensity": 86, "raman_active": false, "kinetic_energy": "N 96%", "motion": "stretches Nd–N"}, {"frequency_cm-1": 543, "symmetry": "Bg", "relative_intensity": null, "raman_active": true, "kinetic_energy": "N 98%", "motion": "stretches Nd–N"}, {"frequency_cm-1": 573, "symmetry": "Ag", "relative_intensity": null, "raman_active": true, "kinetic_energy": "N 99%", "motion": "stretches Nd–N"}]}, "structure": {"cell": {"a": 13.135, "b": 10.214, "c": 6.48, "beta": 90.13}, "sites": [["Nd", "8f", 0.1264, 0.1838, 0.4707], ["Nd", "8f", 0.165, 0.4206, 0.9279], ["N", "8f", 0.2057, 0.3763, 0.5849], ["Se", "4e", 0, 0.4038, 0.25], ["Se", "8f", 0.1154, 0.1314, 0.9644]], "relaxed_in": "r²SCAN", "starting_structure": "a measured one from the Crystallography Open Database"}, "ground_state": {"method": "r²SCAN", "program": "our DFT code", "energy_above_hull_meV_per_atom": 0, "magnetic_order_without_4f_moments": "none"}, "notes_on_the_results": {"notes": ["The second strongest line, at 495 cm⁻¹, is 86% as strong as the strongest, so a small error could make them change places.", "The Born charges, as means over directions and each element's atoms, are 3.89 for Nd, −3.93 for N and −2.57 for Se. A line's dipole needn't follow from the mean Born charges, since their principal values run from 3.14 to 5.09 for Nd and from −3.21 to −2.13 for Se."]}, "run_times": {"this_property": ["Our DFT code, r²SCAN DFPT Γ-point phonons, permittivity and Born charges with their ground state (18 atoms, 48 k-points, 288-point k-mesh for the field's response in a reduced basis): 20 min on 16 vCPUs (AMD EPYC)."]}}